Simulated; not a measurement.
{"formula": "La12Ir5Pt2", "space_group": "C2/m", "property": "Bader charges", "method": {"name": "r²SCAN, with Bader's analysis of the density", "program": "our DFT code", "known_error": "In our tests on over 100 crystals, our DFT code's and VASP's mean charges of an element differed by 0.01 e in the median, and by about 0.3 e at most, in perchlorates, where our DFT code's match a calculation with all the electrons."}, "notes": ["Sites are numbered by element in the order of the structure's list, and are given only where an element's atoms differ by 0.05 e or more.", "A Bader charge is not an oxidation state: in a salt it's usually smaller, and in an alloy it also counts how the atoms share the space.", "Our own script averages the atoms' charges, and gives any maximum of the density on a bond between two like atoms of a non-metal or metalloid to those atoms.", "Electrons between the atoms, as in an electride, count as an atom's unless the density has a maximum there.", "The values leave out spin–orbit coupling."], "structure": {"cell": {"a": 15.556, "b": 7.869, "c": 10.178, "beta": 107.98}, "sites": [["La", "4i", 0.0813, 0, 0.3231], ["La", "4i", 0.4725, 0, 0.6754], ["La", "8j", 0.1318, 0.2461, 0.0098], ["La", "8j", 0.1912, 0.2576, 0.6485], ["Ir", "2a", 0, 0, 0], ["Ir", "4i", 0.2763, 0, 0.5379], ["Ir", "4i", 0.2987, 0, 0.1249], ["Pt", "4h", 0, 0.2118, 0.5]], "relaxed_in": "r²SCAN", "starting_structure": "a calculated one from the Alexandria database"}, "values": {"mean_charges_e": {"La": 1.2, "Ir": -2.16, "Pt": -1.78}, "charges_of_unlike_sites_e": {"La1": 1.3, "La2": 1.26, "La3": 1.07, "La4": 1.24, "Ir1": -2.33, "Ir2": -2.05, "Ir3": -2.18}, "mean_basin_volumes_Å3": {"La": 28.1, "Ir": 37.5, "Pt": 34.0}}, "ground_state": {"method": "r²SCAN", "program": "our DFT code", "energy_above_hull_meV_per_atom": 77, "magnetic_order": "none"}, "run_times": {"this_property": ["Our DFT code, r²SCAN single point with Bader charges (19 atoms, 192 k-points): 75 s on 16 vCPUs (Intel Xeon)."]}}